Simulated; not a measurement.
{"formula": "C12H11Cl2HgNO3", "space_group": "P-1", "property": "Bader charges", "method": {"name": "r²SCAN+rVV10, with Bader's analysis of the density", "program": "our DFT code", "known_error": "In our tests on over 100 crystals, our DFT code's and VASP's mean charges of an element differed by 0.01 e in the median, and by about 0.3 e at most, in perchlorates, where our DFT code's match a calculation with all the electrons."}, "notes": ["Sites are numbered by element in the order of the structure's list, and are given only where an element's atoms differ by 0.05 e or more.", "A Bader charge is not an oxidation state: in a salt it's usually smaller, and in an alloy it also counts how the atoms share the space.", "Our own script averages the atoms' charges, and gives any maximum of the density on a bond between two like atoms of a non-metal or metalloid to those atoms.", "The values leave out spin–orbit coupling.", "The remaining notes are on the crystal's structure and ground state.", "In a crystal of molecules, the gap in r²SCAN+rVV10 was typically 35 to 45% narrower than by G₀W₀ in our tests."], "values": {"mean_charges_e": {"N": -1.3, "H": 0.09, "Hg": 0.94, "C": 0.33, "O": -1.18, "Cl": -0.52}, "charges_of_unlike_sites_e": {"H1": 0.1, "H2": 0.06, "H3": 0.1, "H4": 0.09, "H5": 0.1, "H6": 0.05, "H7": 0.09, "H8": 0.07, "H9": 0.08, "H10": 0.11, "H11": 0.08, "C1": -0.02, "C2": 0.49, "C3": -0.04, "C4": 0.52, "C5": -0.02, "C6": -0.01, "C7": 0.47, "C8": 0.57, "C9": 1.69, "C10": -0.03, "C11": -0.02, "C12": 0.41, "O1": -1.17, "O2": -1.22, "O3": -1.16}, "mean_basin_volumes_Å3": {"N": 13.4, "H": 6.0, "Hg": 22.5, "C": 9.2, "O": 14.5, "Cl": 31.5}}, "structure": {"cell": {"a": 7.047, "b": 9.527, "c": 10.587, "alpha": 72.25, "beta": 76.83, "gamma": 72.54}, "sites": [["N", "2i", 0.1427, 0.1096, 0.076], ["H", "2i", 0.0932, 0.2167, 0.5498], ["H", "2i", 0.0915, 0.5612, 0.3617], ["H", "2i", 0.1683, 0.0219, 0.477], ["H", "2i", 0.2525, 0.2437, 0.9008], ["H", "2i", 0.2979, 0.5924, 0.1378], ["H", "2i", 0.2977, 0.3138, 0.6808], ["H", "2i", 0.3504, 0.9876, 0.5802], ["H", "2i", 0.3563, 0.4237, 0.5142], ["H", "2i", 0.4292, 0.0291, 0.7937], ["H", "2i", 0.4177, 0.7649, 0.9252], ["H", "2i", 0.4826, 0.6146, 0.365], ["Hg", "2i", 0.0277, 0.3335, 0.1714], ["C", "2i", -0.0018, 0.8009, 0.3523], ["C", "2i", 0.012, 0.9448, 0.2779], ["C", "2i", 0.1034, 0.6738, 0.3013], ["C", "2i", 0.1317, 0.9669, 0.1489], ["C", "2i", 0.2181, 0.6901, 0.177], ["C", "2i", 0.2325, 0.8369, 0.0981], ["C", "2i", 0.2332, 0.9431, 0.565], ["C", "2i", 0.2463, 0.1278, 0.9537], ["C", "2i", 0.3245, 0.7896, 0.5365], ["C", "2i", 0.3407, 0.8615, 0.967], ["C", "2i", 0.346, 0.0069, 0.8943], ["C", "2i", 0.4179, 0.3415, 0.6008], ["O", "2i", 0.087, 0.9265, 0.6811], ["O", "2i", 0.269, 0.6752, 0.5956], ["O", "2i", 0.4742, 0.7999, 0.4343], ["Cl", "2i", 0.2636, 0.5054, 0.9214], ["Cl", "2i", 0.2935, 0.2671, 0.2999]], "relaxed_in": "r²SCAN+rVV10", "starting_structure": "a measured one from the Crystallography Open Database"}, "ground_state": {"method": "r²SCAN+rVV10", "program": "our DFT code", "energy_above_hull_meV_per_atom": 239, "magnetic_order": "none"}, "notes_on_the_results": {"notes": ["The remaining notes are on the crystal's structure and ground state.", "Its volume ends 5% smaller than in the measured structure from which it began. The calculation leaves out thermal and zero-point expansion."]}, "run_times": {"this_property": ["Our DFT code, r²SCAN+rVV10 single point with Bader charges (60 atoms, 72 k-points): 1.9 min on 16 vCPUs (Intel Xeon)."]}}